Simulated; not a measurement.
{"formula": "Mn3Sb", "space_group": "Pm-3m", "property": "optical response and colour of a metal", "method": {"name": "r²SCAN", "program": "dft", "known_error": "In our tests on 21 metals, its reflectance near 633 nm missed the measured one by 4 percentage points in the median, but by 19 to 28 in copper, TiN and AuAl₂, and in an earlier test by 38 in VN."}, "notes": ["The spectrum is that of independent particles, without local fields or spin–orbit coupling. The free electrons' damping isn't calculated, but taken as 0.1 eV. The transitions between bands are smeared by 0.1 eV, and their lifetimes, which would smooth peaks and dips, are left out.", "A reflectance is a flat surface's at normal incidence, and the colour is that of its mirror reflection in daylight. They and ε are means over polarisations. The film is free-standing and has that mean ε, and the sunlight is AM1.5G. The sphere is far smaller than the wavelength, and a value for a range is a mean over photon energy.", "These are the figures of the magnetic order that is given, and can change much with that order. The plasma energy and colour can be far off if the moments are false. Its magnetic order, with its orbitals, has less symmetry than the structure, and so adds to any difference between polarisations. Domains, or warmth, would average that part out.", "The lowest plasmon is taken as the first energy at which ε₁ rises through zero with an ε₂ under 2, or under 5 if that zero is sharp. The strongest peak of energy loss can lie far higher. Over 8 eV ε₁ often grazes zero, so the plasmon can be many eV wide, and another zero could have counted. Its energy hasn't been tested against measurement.", "The remaining notes are on the crystal's structure and ground state.", "r²SCAN can give a metal moments that are too large, or that the real one lacks, and can choose the wrong order.", "r²SCAN's large moments on Mn made several metals' volumes over 5% too large in our tests."], "caution": "The crystal's structure or ground state is in some doubt; see the notes after the results.", "structure": {"cell": {"a": 4.022}, "sites": [["Mn", "3c", 0, 0.5, 0.5], ["Sb", "1a", 0, 0, 0]], "relaxed_in": "r²SCAN", "starting_structure": "a calculated one from the Materials Project"}, "values": {"unscreened_plasma_energy_of_free_electrons_eV": 3.7, "polarisation_of_plasmon_and_onset": "in the direction in which the crystal conducts best", "lowest_plasmon_eV": 16.22, "interband_onset_eV": null, "reflectance_percent": {"450 nm": 47, "550 nm": 45, "633 nm": 47, "650 nm": 47}, "permittivity_at_633_nm": {"ε1": 3.8, "ε2": 16}, "interband_ε2": {"0.5 eV": 52, "0.75 eV": 34, "1 eV": 27, "1.25 eV": 23, "1.5 eV": 19, "2 eV": 16, "3 eV": 13, "5 eV": 10}, "colour_CIELAB": {"L*": 73, "a*": 2, "b*": 0, "C*": 2}, "sunlight_absorbed_by_an_opaque_piece_percent": 48, "daylight_through_a_10_nm_film_percent": 29, "width_of_hyperbolic_range_eV": null, "absorption_of_a_small_sphere_in_water_um2_per_um3": {"400 to 700 nm": 15, "700 to 1350 nm": 6.7}, "mean_interband_ε2_from_800_to_2500_nm": 30}, "ground_state": {"method": "r²SCAN", "program": "dft", "energy_above_hull_meV_per_atom": 57, "magnetic_order": "ferrimagnetic"}, "notes_on_the_results": {"notes": ["The free electrons' plasma energy is 3.70 eV (4.3 along c, 3.4 along b and 3.4 along a). The plasmon is given for light polarised in the direction in which the crystal conducts best. That polarisation's ε₁ first rises through zero at 1.94 eV, but with an ε₂ of 14 that is too damped to count as a plasmon. The lowest zero that is sharp, or has little loss, is the plasmon at 16.22 eV.", "For light polarised in the direction in which the crystal conducts best, the ε₂ of the transitions between bands is already over 1 at 0.3 eV, the lowest energy that is looked at, so no onset is given. A clear window, in which it stays under 1 just above the plasmon, is looked for only where the plasmon lies under 5 eV.", "The absorption of a small sphere of it in water has no strong, clear peak between 0.5 and 5 eV, but rises to 47 μm² per μm³ by 5 eV. The sphere's plasmon needs ε₁ near −3.5 and a small ε₂.", "From 5.09 eV to 5.95 eV, ε₁ is negative for one polarisation and positive for another, and that is the widest of several such stretches. But to count as hyperbolic it has to be larger in size than ε₂ in both, and no such range is 0.05 eV wide. Within that stretch it comes nearest at 5.84 eV, where ε is −3.4 + 8.6i along a and 2.0 + 10i along c.", "The order of its spins splits polarisations that the structure makes alike, so its contrast between polarisations and any hyperbolic range may owe something to that order, and aren't given as values.", "The remaining notes are on the crystal's structure and ground state.", "The crystal lies 57 meV per atom above another structure of this formula, one built by analogy with a form of Mn₃As, in space group Cmcm.", "A non-collinear magnetic order, of which none was calculated, is likely to be lower.", "In its magnetic order, a distortion strains the crystal by up to 1.5%, which is averaged out in the structure that is given."]}, "run_times": {"this_property": ["r²SCAN single point with independent-particle optics (4 atoms, 3,456 k-points, 36 empty bands, spin-polarised): 14 min on 4 vCPUs (AMD EPYC)."]}}